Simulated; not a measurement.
{"formula": "La4Ni3Cu", "space_group": "Pmm2", "property": "electric field gradients and quadrupole couplings", "method": {"name": "r²SCAN", "program": "our DFT code", "known_error": "In our tests on 74 crystals, 83 quadrupole couplings of various elements lay typically 10% from the measured ones, and within 25% four times in five, though small ones can be far off."}, "notes": ["The gradients are for atoms at rest. Vzz is the tensor's principal value of largest size. A coupling is the size of eQVzz/h, for the isotope's tabulated quadrupole moment Q (Stone, IAEA, INDC(NDS)-0833, 2021). A site's number counts its element's sites in the structure's order."], "caution": "Some of these results are doubtful; see the notes after them.", "values": {"sites": {"La1": {"Vzz_1e21_V_per_m2": -5.35, "asymmetry": 0.01, "isotope": "139La", "quadrupole_coupling_size_MHz": 26.6, "highest_NQR_line_MHz": 5.71}, "La2": {"Vzz_1e21_V_per_m2": -4.18, "asymmetry": 0.67, "isotope": "139La", "quadrupole_coupling_size_MHz": 20.8, "highest_NQR_line_MHz": 4.24}, "La3": {"Vzz_1e21_V_per_m2": 5.04, "asymmetry": 0.52, "isotope": "139La", "quadrupole_coupling_size_MHz": 25.1, "highest_NQR_line_MHz": 5.23}, "La4": {"Vzz_1e21_V_per_m2": 4.65, "asymmetry": 0.94, "isotope": "139La", "quadrupole_coupling_size_MHz": 23.2, "highest_NQR_line_MHz": 4.5}, "Ni1": {"Vzz_1e21_V_per_m2": 3.27, "asymmetry": 0.64, "isotope": "61Ni", "quadrupole_coupling_size_MHz": 12.8, "highest_NQR_line_MHz": 6.84}, "Ni2": {"Vzz_1e21_V_per_m2": -3.28, "asymmetry": 0.63, "isotope": "61Ni", "quadrupole_coupling_size_MHz": 12.9, "highest_NQR_line_MHz": 6.84}, "Ni3": {"Vzz_1e21_V_per_m2": 3.65, "asymmetry": 0.96, "isotope": "61Ni", "quadrupole_coupling_size_MHz": 14.3, "highest_NQR_line_MHz": 8.18}, "Cu": {"Vzz_1e21_V_per_m2": 5.36, "asymmetry": 0.63, "Vzz_axis": "along a", "isotope": "63Cu", "quadrupole_coupling_size_MHz": 28.5, "highest_NQR_line_MHz": 15.2}}}, "structure": {"cell": {"a": 3.864, "b": 4.46, "c": 10.829}, "sites": [["La", "1a", 0, 0, 0], ["La", "1b", 0, 0.5, 0.2784], ["La", "1c", 0.5, 0, 0.5013], ["La", "1d", 0.5, 0.5, 0.761], ["Ni", "1a", 0, 0, 0.7036], ["Ni", "1b", 0, 0.5, 0.56], ["Ni", "1c", 0.5, 0, 0.2012], ["Cu", "1d", 0.5, 0.5, 0.0697]], "relaxed_in": "r²SCAN", "starting_structure": "a calculated one from the Alexandria database"}, "ground_state": {"method": "r²SCAN", "program": "our DFT code", "energy_above_hull_meV_per_atom": 9, "magnetic_order": "none"}, "notes_on_the_results": {"notes": ["By Löwdin's projections, Cu's d orbitals hold 9.68 electrons, and dxy + dx²−y² − (dxz + dyz)/2 − dz² is 0.00, with z along the axis of Vzz. These counts move charge from anions to cations, so they compare only between sites with like neighbours, and to about 0.03 electron. A positive imbalance makes Vzz more positive, but uneven p orbitals, which aren't counted, often outweigh it.", "The gradient at Ni1, Ni2 and Ni3 is less sure than the known error says. In our repeats of gradients over 0.3 × 10²¹ V/m² that passed our other checks, our DFT code's and VASP's sizes differed by over a quarter at 17 of 48 sites of Ni and 12 of 44 of Ir, against 4% of all others.", "At La1, La2, La3, La4, Ni1, Ni2 and Ni3, a coarser mesh of k-points may change the gradient by up to a quarter, or by 0.04 × 10²¹ V/m² where it is small.", "Where the asymmetry is near 1, Vzz's sign and axis say little."]}, "run_times": {"this_property": ["Our DFT code, r²SCAN single point with electric field gradients, 2 runs (8 atoms): 35 s (980 k-points) and 75 s (2,184 k-points) on 16 vCPUs (AMD EPYC).", "Our DFT code, r²SCAN single point (8 atoms, 480 k-points): 91 s on 4 vCPUs (AMD EPYC).", "Together these used 35 vCPU-minutes."]}}